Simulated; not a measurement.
{"formula": "Ag2In2TeS3", "space_group": "C2", "property": "core-level shift in X-ray photoemission", "of": {"line": "Ag 3d", "reference": "silver, in space group 225"}, "method": {"name": "r²SCAN without spin–orbit coupling, with a core electron taken out of one atom in a supercell of 48 atoms, and the valence electrons relaxed (ΔSCF). Our own script subtracts the reference crystal's result", "program": "VASP 6.6.1, with our DFT code and pydefect 0.10.1 for a charged supercell's images", "known_error": "In our tests on 31 lines of mostly covalent crystals with a gap and no oxygen or halogen, it missed the measured shifts by 0.3 eV on average, usually too high, and by about 0.9 in diamond, AlN and ZnS, while in ionic oxides most shifts were about 1 eV too high."}, "notes": ["The hole leaves the supercell charged. The screening part includes a correction of +0.26 eV for its periodic images, with the electrons' permittivity of 7.3 to 7.6 that our DFT code gives in r²SCAN.", "Counted from the valence band's top, as the known error's measurements of such crystals are too, a shift tells as much of that top as of the atom's charge. Counted from the Fermi level, as most spectra are, the line would lie higher by up to that top's real distance from the conduction band. The top is r²SCAN's, whose error differs between kinds of state, so a small shift between two crystals with unlike tops may be the functional's.", "If the valence band's top is mainly of the p states of Te, spin–orbit coupling would raise it, and the shift with it, by tenths of an eV.", "A positive shift is a higher binding energy than the reference's. The initial-state part is from the level's depth in the ground state, and the screening part is positive where the hole is screened less well than in the reference. Satellites, vibrations and surfaces are left out.", "The level's depth is from the crystal's own cell, and the screening part from two runs of the supercell with the same settings, with the hole and without. There the hole's atom is a species of its own, and the others may have softer PAW files.", "The reference was calculated at its measured structure.", "The remaining notes are on the crystal's structure and ground state.", "r²SCAN+rVV10 puts Cu's and Ag's filled d levels too high, so such a compound's gap is typically 0.6 to 1.1 eV too narrow, and can close."], "structure": {"cell": {"a": 13.012, "b": 5.93, "c": 6.091, "beta": 116.75}, "sites": [["Ag", "4c", 0.1423, 0, 0.8636], ["In", "4c", 0.1276, 0.4635, 0.3885], ["Te", "2a", 0, 0.7439, 0], ["S", "2b", 0, 0.2295, 0.5], ["S", "4c", 0.2488, 0.2185, 0.2667]], "relaxed_in": "r²SCAN+rVV10", "starting_structure": "a calculated one, made by putting other elements into a structure from the Materials Project or the Crystallography Open Database and relaxing it with the learned potential PET-OMat"}, "values": {"binding_energy_from_the_valence_band_top_eV": 367.43, "binding_energy_shift_eV": -0.87, "initial_state_part_eV": -1.73, "screening_part_eV": 0.86, "counted_from": "the valence band's top", "reference_counted_from": "the Fermi level"}, "ground_state": {"method": "r²SCAN+rVV10", "program": "our DFT code", "energy_above_hull_meV_per_atom": 43, "magnetic_order": "none"}, "run_times": {"this_property": ["Our DFT code, r²SCAN DFPT permittivity and Born charges with their ground state (8 atoms, 147 k-points, further k-points of its own for the field's response): 2.8 min on 16 vCPUs (Intel Xeon).", "pydefect, image-charge correction: 2 s on 4 vCPUs (AMD EPYC).", "Its runs, timed or not, include those on its reference."]}}